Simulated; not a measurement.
{"formula": "RbLiNpTe3", "space_group": "Cmcm", "property": "electric field gradients and quadrupole couplings", "method": {"name": "r²SCAN+rVV10", "program": "dft", "known_error": "In our tests on 74 crystals, none a known magnet or with a U, 83 quadrupole couplings lay typically 10% from the measured ones, but small ones can be far off, and in four salts with nearly degenerate d orbitals Fe's Mössbauer splittings were mostly 1.6 to 3 times too large."}, "notes": ["The gradients are for atoms at rest. Vzz is the tensor's principal value of largest size. A coupling is the size of eQVzz/h, for the isotope's tabulated quadrupole moment Q (Stone, IAEA, INDC(NDS)-0833, 2021). A site's number counts its element's sites in the structure's order.", "Spin–orbit coupling is left out, which can move the gradients at and beside Np and Te. In our tests it moved some heavy elements' by next to nothing, and Bi's in Bi₂Se₃ by over half.", "The gradients are those of the magnetic state, whose order, uneven filling of the orbitals or slight distortion can give a site a gradient or an asymmetry that the structure's symmetry forbids. Where it makes a site's atoms differ, the largest is given. An NQR line leaves out the hyperfine field of that order, which would split it.", "The remaining notes are on the crystal's structure and ground state.", "A partly filled 5f shell has several states in r²SCAN, and a calculation can end in one that is up to 0.1 eV per atom above the lowest, with another gap and another ranking of the magnetic orders.", "The ground state's moments on neptunium are the spins alone, without the orbital moments that spin–orbit coupling brings. The real moments on neptunium, and their order, may be quite different, or they may vanish.", "With moments on an open 5f shell, the gap in r²SCAN+rVV10 was typically one to two thirds of HSE06's in our tests, both without spin–orbit coupling, which may narrow them.", "With spin–orbit coupling a gap in r²SCAN+rVV10 is usually too narrow, so it needn't be nearer the real one than the gap without.", "r²SCAN+rVV10 can choose the wrong magnetic order, or give one to a crystal that really has none."], "caution": "The crystal's structure or ground state is in some doubt; see the notes after the results.", "values": {"sites": {"Rb": {"Vzz_1e21_V_per_m2": 0.66, "asymmetry": 0.05, "isotope": "87Rb", "quadrupole_coupling_size_MHz": 2.12, "highest_NQR_line_MHz": 1.06}, "Li": {"Vzz_1e21_V_per_m2": -0.037, "asymmetry": 0.79, "Vzz_axis": "along c", "isotope": "7Li", "quadrupole_coupling_size_MHz": 0.036, "highest_NQR_line_MHz": 0.02}, "Np": {"Vzz_1e21_V_per_m2": null}, "Te1": {"Vzz_1e21_V_per_m2": 4.85, "asymmetry": 0.39}, "Te2": {"Vzz_1e21_V_per_m2": 2.28, "asymmetry": 0.31}}}, "structure": {"cell": {"a": 4.514, "b": 15.403, "c": 11.692}, "sites": [["Rb", "4c", 0, 0.2552, 0.25], ["Li", "4c", 0, 0.54, 0.25], ["Np", "4a", 0, 0, 0], ["Te", "4c", 0, 0.9408, 0.25], ["Te", "8f", 0, 0.3699, 0.5483]], "relaxed_in": "r²SCAN+rVV10", "starting_structure": "a calculated one from the Open Quantum Materials Database"}, "ground_state": {"method": "r²SCAN+rVV10", "program": "dft", "energy_above_hull_meV_per_atom": 36, "magnetic_order": "antiferromagnetic"}, "notes_on_the_results": {"notes": ["In 10²¹ V/m², Vzz comes out as −9.86 (asymmetry 0.65) at Np. That isn't given as a value, since the f shell may be partly filled, and this calculation can't be relied on for which of its orbitals are filled.", "The remaining notes are on the crystal's structure and ground state.", "The ground state's band edges weren't searched for again with spin–orbit coupling, so its gap with that may be too wide."]}, "run_times": {"this_property": ["r²SCAN+rVV10 single point with electric field gradients (24 atoms, 48 k-points, spin-polarised): 5.8 min on 16 vCPUs (Intel Xeon)."]}}